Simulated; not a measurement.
{"formula": "YSbBr6", "space_group": "C2", "property": "refractive index and optical absorption", "method": {"name": "r²SCAN+rVV10 by independent particles, moved to HSE06's gap, without excitons, local fields, phonons or spin–orbit coupling", "program": "dft", "known_error": "In our tests on 54 crystals with direct gaps over 1.2 eV, it missed the refractive index measured below the gap by 3% on average, while Abbe numbers were about a quarter too high, and absorption near the edge was often only half the measured."}, "notes": ["Local fields would lower the index and the absorption most for light polarised perpendicular to its layers. In our tests on four layered semiconductors, that index less the one within the layers was 0.2 to 0.6 too high, so a large birefringence may be half the real one, and a small one many times too small or of the wrong sign. If p, d or f levels of Sb form a band edge, spin–orbit coupling mixes them, which can shrink the spread between polarisations.", "The onsets share the error of HSE06's gap. In our tests on 31 oxides and halides of Zn, Cd, Ga, In, Ge, Sn or Sb, HSE06's gap was nearly always narrower than the measured one, by 0.55 eV on average.", "Coordinates of k are in the reciprocal axes of the conventional cell.", "The remaining notes are on the crystal's structure and ground state.", "The gap of a halide in r²SCAN+rVV10 is typically 25 to 35% too narrow, by our tests.", "With spin–orbit coupling a gap in r²SCAN+rVV10 is usually too narrow, so it needn't be nearer the real one than the gap without."], "caution": "Some of these results are doubtful; see the notes after them.", "structure": {"cell": {"a": 7.051, "b": 12.199, "c": 6.752, "beta": 110.18}, "sites": [["Y", "2a", 0, 0, 0], ["Sb", "2a", 0, 0.3328, 0], ["Br", "4c", 0.236, 0.1654, 0.2552], ["Br", "4c", 0.2452, 0.995, 0.7507], ["Br", "4c", 0.2468, 0.3388, 0.7505]], "relaxed_in": "r²SCAN+rVV10", "starting_structure": "a calculated one from the Open Quantum Materials Database"}, "values": {"refractive_index_at_long_wavelengths": 2.13, "electronic_permittivity": 4.56, "refractive_index_at_589_nm": 2.25, "refractive_index_at_589_nm_by_polarisation": {"perpendicular to the ab plane": 2.2, "along a": 2.28, "along b": 2.28}, "birefringence_at_long_wavelengths": 0.063, "birefringence_at_589_nm": 0.079, "abbe_number": 12, "onset_of_direct_absorption_at_1_per_μm_eV": 3.84, "onset_above_band_gap_eV": 0.09, "onset_of_direct_absorption_at_10_per_μm_eV": 3.94, "direct_absorption_at_589_nm_per_μm": 0, "efficiency_of_an_ideal_solar_cell_0.5_μm_thick_by_direct_absorption_percent": 0.2}, "ground_state": {"method": "r²SCAN+rVV10", "program": "dft", "energy_above_hull_meV_per_atom": 9, "magnetic_order": "none"}, "notes_on_the_results": {"notes": ["Every transition is moved up by 0.49 eV, which makes the least direct gap 3.84 eV, as in HSE06. The band gap in HSE06 is 3.76 eV, and without phonons nothing is absorbed between the two.", "The transition across r²SCAN+rVV10's least direct gap, at a point near k = (0.24, 0, 0.27), is allowed: its Kane energy 2|p|²/m is 1.74 eV, as a mean over polarisations.", "Some polarisation reaches 1 per μm at 3.84 eV, and at 3.94 eV all of them do, a spread of 0.10 eV. The first polarisation lies at 48° from a and the last along b, 90° apart.", "Up to 11 eV, the mean ε₂, smoothed by 0.1 eV, has peaks of 11 at 4.2 eV, 8.3 at 6.0 eV and 3.6 at 8.1 eV.", "Spin–orbit coupling, which is left out, narrows the least direct gap by 0.28 eV, and may move the onsets by as much."]}, "run_times": {"this_property": ["HSE06 single point with band energies (8 atoms, 3×3×3 k-mesh, bands at 8 k-points): 19 s on 16 vCPUs (AMD EPYC).", "r²SCAN+rVV10 single point with independent-particle optics (8 atoms, 4×4×4 k-mesh, 87 bands, k·p interpolation between the k-points): 48 s on 4 vCPUs (AMD EPYC).", "r²SCAN+rVV10 single point with independent-particle optics (8 atoms, 4×4×4 k-mesh, 1 k-point for the optics, 25 empty bands): 32 s on 4 vCPUs (AMD EPYC).", "Together these used 10 vCPU-minutes."]}}